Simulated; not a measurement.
{"formula": "Mg4TeSe2S", "space_group": "P-4m2", "property": "point defect", "of": {"defect": "Se on S's site"}, "method": {"name": "DD-RSH-CAM supercell at one k-point, with the atoms held where r²SCAN+rVV10 left them after a search in PBEsol, and corrected for its size", "program": "VASP 6.6.1, with our DFT code for the band gap and the permittivities, and pydefect 0.10.1 for the correction"}, "notes": ["Charges from +2 to −2 were calculated, in a supercell of 48 atoms whose images lie 9.5 Å apart. There, at one mean-value k-point, away from Γ, VASP relaxed 14 defect structures with PBEsol, and then, with r²SCAN+rVV10, the best at each charge that the defect held. A relaxation stops, often at its first step in the second functional, once it is predicted to gain under 4 meV more in the first or 8 meV in the second, and that gain is counted. One that runs out of steps may have up to 50 meV left. The size correction (after Kumagai and Oba) uses a static permittivity of 6.8 to 6.9 by axis.", "An electron that might trap itself beside it wasn't sought. Only the nearest neighbours are listed, so longer bonds may be left out.", "The remaining notes are on the crystal's structure and ground state.", "The gap in r²SCAN+rVV10 is typically 20 to 30% too narrow, by our tests."], "structure": {"cell": {"a": 4.259, "c": 11.794}, "sites": [["Mg", "2g", 0, 0.5, 0.1467], ["Mg", "2g", 0, 0.5, 0.6077], ["Te", "1a", 0, 0, 0], ["Se", "2f", 0.5, 0.5, 0.2702], ["S", "1d", 0, 0, 0.5]], "relaxed_in": "r²SCAN+rVV10", "starting_structure": "a calculated one, made by putting other elements into a structure from the Materials Project or the Crystallography Open Database and relaxing it with the learned potential PET-OMat"}, "values": {"host_band_gap_eV": 3.64, "stable_charges": [0], "transition_levels": []}, "ground_state": {"method": "r²SCAN+rVV10", "program": "our DFT code", "energy_above_hull_meV_per_atom": 48, "magnetic_order": "none"}, "notes_on_the_results": {"notes": ["VASP then ran DD-RSH-CAM on one of the defect's structures and on the perfect cell, with the atoms held. Those are the states that were stable in r²SCAN or might become so, and the hybrid hasn't tested any other charge. The valence-band top is the perfect cell's highest level, moved by r²SCAN's step from its k-point to the true top, and the gap of 3.6 eV is DD-RSH-CAM's by our DFT code. These values leave out spin–orbit coupling, which narrows the ground state's gap by 0.05 eV. DD-RSH-CAM's share of exact exchange falls from 100% at short range to 23% at long range, which is the inverse of the crystal's electronic permittivity, and is half way between at 0.4 Å.", "The defect is neutral at every Fermi level, with no level found in the gap. No positive state was found to be stable in the gap. No negative state was found to be stable in the gap.", "Counting from the valence-band top, the study from r²SCAN+rVV10's energies, in HSE06's gap of 2.9 eV, has no level in the gap.", "At a charge of 0, it has 4 Mg at 2.58 Å, where S had 4 Mg at 2.48 Å."], "on_the_method": {"known_error": "This sort of defect wasn't checked systematically, but donors' levels deeper than 0.1 eV were 0.4 eV from measured ones on average, and anion vacancies' 0.2 eV."}}, "run_times": {"this_property": ["Our DFT code, r²SCAN DFPT permittivity and Born charges with their ground state (8 atoms, 100 k-points, further k-points of its own for the field's response): 27 s on 16 vCPUs (AMD EPYC).", "Our DFT code, RPA@r²SCAN dielectric matrix at one q-point with its ground state (8 atoms, 4 k-points, 893 empty bands, 150 eV screening cutoff): 17 s on 16 vCPUs (Intel Xeon).", "Our DFT code, DD-RSH-CAM single point (8 atoms, 50 k-points): 39 s on 16 vCPUs (Intel Xeon).", "Our DFT code, DD-RSH-CAM's screened stand-in single point with band energies (8 atoms, 50 k-points, bands at 3 k-points): 67 s on 16 vCPUs (Intel Xeon).", "Our DFT code, r²SCAN single point, 2 runs (8 atoms): 8 s (50 k-points) and 14 s (196 k-points) on 4 vCPUs (AMD EPYC).", "Our DFT code, r²SCAN single point with band energies, 2 runs (8 atoms, 50 k-points): 8 s (bands at 11 k-points) and 14 s (bands at 41 k-points) on 4 vCPUs (AMD EPYC).", "Our DFT code, HSE06 single point with band energies (8 atoms, 50 k-points, bands at 3 k-points): 52 s on 16 vCPUs (AMD EPYC).", "Our DFT code, r²SCAN single point with band energies (8 atoms, 147 k-points, bands at 4 k-points): 11 s on 4 vCPUs (AMD EPYC).", "Our DFT code, r²SCAN DFPT Γ-point phonons, permittivity and Born charges with their ground state (8 atoms, 100 k-points, further k-points of its own for the field's response): 35 s on 16 vCPUs (AMD EPYC).", "pydefect, finite-size charge corrections, 13 runs: 2 to 3 s each on 4 vCPUs (AMD EPYC), summing to 32 s.", "Its runs, timed or not, include those on the perfect crystal, and the semilocal search for the defect's structures."]}}